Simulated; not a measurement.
{"formula": "Zn2P2O7", "space_group": "C2/m", "property": "spin–orbit splittings at the band edges", "method": {"name": "r²SCAN with spin–orbit coupling", "program": "dft", "known_error": "In our tests on 11 semiconductors with no atom heavier than tellurium, r²SCAN's split-off energies were typically 5% under the measured ones (in Carrier and Wei, arXiv:cond-mat/0403409), while its gaps are usually too narrow, and its spin splittings have had only one test against measurement (Sakano et al., arXiv:1205.3005)."}, "notes": ["The bands, and so the gap, were made self-consistent with spin–orbit coupling, with no atom moved.", "The crystal has an inversion, which with time reversal keeps every level twofold, so no band's spins are split.", "Coordinates of k are in the reciprocal axes of the conventional cell.", "The remaining notes are on the crystal's structure and ground state.", "A real form can lie above another if it is made at high pressure or temperature. DFT can also misrank two forms, as r²SCAN puts rutile above anatase, and hcp Co above bcc.", "The gap in r²SCAN is typically 20 to 30% too narrow, by our tests."], "structure": {"cell": {"a": 6.563, "b": 8.263, "c": 4.513, "beta": 104.86}, "sites": [["Zn", "4g", 0, 0.3094, 0], ["P", "4i", 0.2157, 0, 0.4071], ["O", "2c", 0, 0, 0.5], ["O", "4i", 0.382, 0, 0.7136], ["O", "8j", 0.2224, 0.153, 0.222]], "relaxed_in": "r²SCAN", "starting_structure": "a calculated one from the Materials Project"}, "values": {"r²SCAN_gap_without_the_coupling_eV": 4.56, "r²SCAN_gap_with_the_coupling_eV": 4.56, "valence_top_at": "zone-boundary point k = (0, 0, 0.5)", "conduction_bottom_at": "Γ", "valence_spin_splitting_meV": 0, "valence_spin_splitting_coefficient_α_eV_Å": 0, "conduction_spin_splitting_meV": 0, "conduction_spin_splitting_coefficient_α_eV_Å": 0}, "ground_state": {"method": "r²SCAN", "program": "dft", "energy_above_hull_meV_per_atom": 10, "magnetic_order": "none"}, "notes_on_the_results": {"notes": ["Without the coupling, neither edge is a threefold level that lies clear of the other bands, so no split-off energy is given.", "The remaining notes are on the crystal's structure and ground state.", "The crystal lies 10 meV per atom above another structure of this formula, one from the Materials Project in space group Pbcm."]}, "run_times": {"this_property": ["r²SCAN+SOC single point with band energies (11 atoms, 80 k-points, with a search for the band edges): 69 s on 16 vCPUs (AMD EPYC)."]}}